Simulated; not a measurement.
{"formula": "Ba2RhO4", "space_group": "I4_1/acd", "property": "orbital make-up of the electronic states", "method": {"name": "r²SCAN, with Löwdin's projections of the states", "program": "our DFT code", "known_error": "In our tests on 61 crystals, our DFT code and VASP agreed within 0.05 eV on a centre and 1 point on a share nine times in ten, but another choice of orbitals often changes a share by 10 to 60% of itself, and typically moves a centre by 0.1 eV, or by 0.3 for an early metal's d and 0.7 for a metal's p."}, "notes": ["Our DFT code projects the states on free atoms' orbitals, made orthogonal by Löwdin's method, and our own script averages over energy, so counts and shares are approximate.", "A shell's centre is the mean energy of the middle 80% of its filled states, over all its element's atoms, and its marks are the means around their 10% and 90% points. Its count includes its share of the bonds, so a formally empty shell has one too.", "What a shell has below the lowest energy that is counted, as in the 2s bands of N, O and F, is left out, so its count can be short.", "Energies are from the Fermi level, and states are counted down to −12 eV, or −17 for Ba 5p. A shell may have gaps between its marks, so its centre is a mean and needn't be a level. Weight in a distant band can pull a mark far out, and the centre too.", "Densities of states are of both spins, and are converged to about 5%, except beside narrow peaks and in dips. Those at the Fermi level are averaged over about 0.1 eV, so beside a steep edge they take in its tail.", "The rest of the states lies in shells that aren't named, such as most elements' outer s, or in no orbital, as between the atoms. Most metals' empty p shells aren't projected on, so their neighbours' counts and shares take in part of that weight.", "The empty d shell of Ba is projected on for the shares, and not for the counts.", "The d shell of Ba is wide enough to take in part of the neighbours' states, so its weight at the Fermi level can be too high.", "These states are calculated without spin–orbit coupling, which would split Ba 5p.", "The remaining notes are on the crystal's structure and ground state.", "Without a U, r²SCAN can turn an insulating oxide or halide with moments into a metal.", "r²SCAN can give a metal moments that are too large, or that the real one lacks, and can choose the wrong order."], "caution": "The crystal's structure or ground state is in some doubt; see the notes after the results.", "values": {"filled_shells": {"Ba 5p": {"electrons_per_atom": 5.9, "centre_eV": -11.42, "lower_mark_eV": -11.9, "upper_mark_eV": -10.1}, "Rh 4d": {"electrons_per_atom": 7.0, "centre_eV": -3.51, "lower_mark_eV": -6.2, "upper_mark_eV": -0.4}, "O 2p": {"electrons_per_atom": 5.1, "centre_eV": -2.84, "lower_mark_eV": -5.7, "upper_mark_eV": -0.9}}, "states_at_the_fermi_level_per_eV_per_atom": 0.39, "mean_states_per_eV_per_atom_in_ranges_from_the_fermi_level": {"−1.5 to 0 eV": 0.61, "−0.3 to 0 eV": 0.49, "0 to 0.3 eV": 0.37, "0 to 1.5 eV": 0.18}, "shares_at_the_fermi_level_percent": {"Rh 4d": 52, "O 2p": 41, "Ba 5d": 4, "the rest": 3}, "states_at_the_fermi_level_per_eV_per_atom_of_its_element": {"Ba 5d": 0.058, "Rh 4d": 1.41, "O 2p": 0.28}}, "structure": {"origin_choice": 2, "cell": {"a": 5.66, "c": 26.705}, "sites": [["Ba", "16d", 0, 0.25, 0.0527], ["Rh", "8a", 0, 0.25, 0.375], ["O", "16d", 0, 0.25, 0.2983], ["O", "16f", 0.2351, 0.4851, 0.125]], "relaxed_in": "r²SCAN", "starting_structure": "a calculated one from the Alexandria database"}, "ground_state": {"method": "r²SCAN", "program": "our DFT code", "energy_above_hull_meV_per_atom": 10, "magnetic_order": "ferromagnetic", "kind_of_order_is_decided_in_this_method": false}, "notes_on_the_results": {"notes": ["Within 1.5 eV of the Fermi level the density of states, per eV and atom and averaged over about 0.1 eV, is highest (1.20) at the lower end of that range. Within 1.5 eV of the Fermi level it is lowest (0.084) at +1.45 eV.", "The remaining notes are on the crystal's structure and ground state.", "The magnetic order is undecided, since the lowest states are too close to rank with confidence.", "The Rh ions lie on a symmetry axis and, by a rough count from the net moment, may have their d level partly filled. Uniform strains that split it led to no clearly lower state, but no run started from a Jahn–Teller distortion that alternates from ion to ion. So r²SCAN could have missed a gap that needs such a distortion, or an order of the orbitals or charges.", "The ground state leaves out spin–orbit coupling, which is strong on Rh, and can change or remove the moments, and with them the order and any gap."]}, "run_times": {"this_property": ["Our DFT code, r²SCAN single point with density of states, 2 runs (28 atoms, 7×7×7 k-mesh, 12×12×12 k-mesh for the density of states, spin-polarised): 2.3 to 2.5 min each on 16 vCPUs (AMD EPYC).", "Of these, the runs added for the analysis of the shells (methods run: r²SCAN) used 39 vCPU-minutes.", "Of these, the runs added for the analysis of the Fermi level (methods run: r²SCAN) used 37 vCPU-minutes.", "A calculation may also rest on runs that weren't added for it."]}}